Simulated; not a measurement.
{"formula": "Ta6CrMn5", "space_group": "Cmmm", "property": "magnetic moments under pressure", "method": {"name": "r²SCAN, from cells of slightly less and more volume with the shape and atoms relaxed, at 0 K", "program": "dft", "known_error": "In our tests of r²SCAN on three strongly magnetic metals, the net moment's fall with pressure was within 12% of the measured one in two of them, but three times too small in YFe₂, and in 29 crystals whose d ln m/d ln V was 1 or more, another meta-GGA found no magnetic order in half, and typically differed by a factor of two in the rest."}, "notes": ["The values leave out spin–orbit coupling.", "The remaining notes are on the crystal's structure and ground state.", "r²SCAN puts the magnetic metals Cr, Fe and Co too low in energy beside many of their compounds, so one that has been made can seem unstable, most of all where that element is among its competing phases."], "caution": "The crystal's structure or ground state is in some doubt; see the notes after the results.", "values": {"log_moment_slope_with_log_volume": 16.6, "hydrostatic_bulk_modulus_GPa": 247}, "structure": {"cell": {"a": 4.312, "b": 12.946, "c": 6.102}, "sites": [["Ta", "4k", 0, 0, 0.2502], ["Ta", "8n", 0, 0.3332, 0.25], ["Cr", "2b", 0.5, 0, 0], ["Mn", "2c", 0.5, 0, 0.5], ["Mn", "4i", 0, 0.1674, 0], ["Mn", "4j", 0, 0.1671, 0.5]], "relaxed_in": "r²SCAN", "starting_structure": "a calculated one from the Alexandria database"}, "ground_state": {"method": "r²SCAN", "program": "dft", "energy_above_hull_meV_per_atom": 18, "magnetic_order": "ferromagnetic", "kind_of_order_is_decided_in_this_method": false}, "notes_on_the_results": {"notes": ["With 2% less and more volume (steps of 0.02 in ln V), and the shape and atoms relaxed, in the same magnetic order, the pressure changes by +5.14 and −4.75 GPa, which is a bulk modulus of 247 GPa. Each 1% of volume changes a by 0.34%, b by 0.33% and c by 0.33%.", "The integral of the spin density's size, which is 0.09 μB per atom, changes by −34.98% when squeezed and by +31.25% when stretched, so d ln m/d ln V is 16.56. The net moment changes by −0.110 and +0.082 μB per formula unit.", "The remaining notes are on the crystal's structure and ground state.", "The magnetic order is undecided, since the lowest states are too close to rank with confidence. DFT often gives a metal weak moments that the real one lacks, so this one's may not be real."]}, "run_times": {"this_property": ["r²SCAN relaxation in a fixed cell, 6 runs (12 atoms, 540 k-points, spin-polarised): from 21 s (1 step) to 35 s (3 steps) on 16 vCPUs (AMD EPYC), summing to 2.9 min."]}}